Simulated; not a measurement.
{"formula": "Zn2Co3O8", "space_group": "P-1", "property": "altermagnetism and spin splitting", "method": {"name": "r²SCAN+U (U = 2.3 eV on Co)", "program": "dft", "known_error": "Its classing of a given order agreed with a second analysis for all 137 antiferromagnets in our tests, so it is as sure as the calculated order and structure."}, "notes": ["The remaining notes are on the crystal's structure and ground state.", "In our tests on oxides, the gap in r²SCAN with a U missed measured ones by 0.5 eV on average, and was about as often too wide as too narrow.", "r²SCAN+U can choose the wrong magnetic order, or give one to a crystal that really has none.", "With a U, an order of the d orbitals can distort a crystal far more than it really does."], "structure": {"cell": {"a": 4.837, "b": 5.535, "c": 5.595, "alpha": 60.89, "beta": 89.37, "gamma": 78}, "sites": [["Zn", "2i", 0.1163, 0.5798, 0.705], ["Co", "1a", 0, 0, 0], ["Co", "2i", 0.4946, 0.999, 0.2539], ["O", "2i", 0.1271, 0.2226, 0.6646], ["O", "2i", 0.1298, 0.2249, 0.1171], ["O", "2i", 0.3814, 0.797, 0.0938], ["O", "2i", 0.4095, 0.7898, 0.5938]], "relaxed_in": "r²SCAN+U (U = 2.3 eV on Co)", "starting_structure": "a calculated one from the Materials Project"}, "values": {"is_altermagnet": false, "largest_spin_moment_within_a_sphere_μB": 1.01}, "ground_state": {"method": "r²SCAN+U", "program": "dft", "energy_above_hull_meV_per_atom": 148, "magnetic_order": "antiferromagnetic"}, "notes_on_the_results": {"notes": ["In the calculated order, spins are parallel out to 2.79 Å, and opposed in all of the Co1–Co2 pairs at 2.81 Å and in all of the Co2–Co2 pairs at 2.84 Å. An element's sites are numbered as they come in the structure. The real crystal's pattern can be another.", "It isn't an altermagnet, since a translation takes one spin's atoms to the other's, which makes the two spins' bands the same at every k-point. None of the orders that were searched is one.", "The remaining notes are on the crystal's structure and ground state.", "The crystal's relaxation began in space group C2/m with 13 atoms in the primitive cell, and didn't keep that symmetry.", "Another structure of this formula, one from the Materials Project in space group P6_3mc, lies 35 meV per atom below the crystal."]}}